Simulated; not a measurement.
{"formula": "MnPtO4", "space_group": "I4_1md", "property": "refractive index and optical absorption", "method": {"name": "r²SCAN+U by independent particles, moved to HSE06's gap, without excitons, local fields, phonons or spin–orbit coupling", "program": "dft", "known_error": "We have no test on magnets, and in our tests on 54 other crystals with direct gaps over 1.2 eV, it missed the refractive index measured below the gap by 3% on average."}, "notes": ["HSE06 can hold up moments and open a false gap in a compound that is really a metal, as many with one d electron or a mixed valence are.", "The onsets share the error of HSE06's gap. In our tests on 44 magnetic insulators of 3d metals, HSE06 missed the measured gap, mostly an edge of absorption, by 0.7 eV on average, and was usually too wide.", "The remaining notes are on the crystal's structure and ground state.", "In our tests on oxides, the gap in r²SCAN with a U missed measured ones by 0.5 eV on average, and was about as often too wide as too narrow.", "r²SCAN+U can choose the wrong magnetic order, or give one to a crystal that really has none."], "caution": "Some of these results are doubtful; see the notes after them.", "structure": {"cell": {"a": 6.326, "c": 6.041}, "sites": [["Mn", "4a", 0, 0, 0], ["Pt", "4a", 0, 0, 0.4972], ["O", "8b", 0, 0.1896, 0.7584], ["O", "8b", 0, 0.1958, 0.2369]], "relaxed_in": "r²SCAN+U (U = 1.7 eV on Mn)", "starting_structure": "a calculated one from the Alexandria database"}, "values": {"refractive_index_at_long_wavelengths": 2.87, "electronic_permittivity": 8.26, "refractive_index_at_589_nm": 3.14, "refractive_index_at_589_nm_by_polarisation": {"across c": 3.07, "along c": 3.26}, "birefringence_at_long_wavelengths": 0.155, "birefringence_at_589_nm": 0.202, "abbe_number": null, "onset_of_direct_absorption_at_1_per_μm_eV": 1.68, "onset_above_band_gap_eV": 0.41, "onset_of_direct_absorption_at_10_per_μm_eV": 2.69, "direct_absorption_at_589_nm_per_μm": 5.0, "efficiency_of_an_ideal_solar_cell_0.5_μm_thick_by_direct_absorption_percent": 20.9}, "ground_state": {"method": "r²SCAN+U", "program": "dft", "energy_above_hull_meV_per_atom": 20, "magnetic_order": "antiferromagnetic"}, "notes_on_the_results": {"notes": ["Every transition is moved up by 1.11 eV, which makes the least direct gap 1.48 eV, as in HSE06. The band gap in HSE06 is 1.27 eV, and without phonons nothing is absorbed between the two.", "The transition across r²SCAN+U's least direct gap is forbidden or nearly so: its Kane energy 2|p|²/m is under 0.01 eV. The first transition at that point whose mean Kane energy is 1 eV or more lies 1.59 eV higher.", "The polarisations' onsets lie close together: their spread, from where one reaches 1 per μm to where all do, is 0.05 eV.", "Up to 8 eV, the mean ε₂, smoothed by 0.1 eV, has peaks of 7.7 at 3.6 eV and 9.8 at 6.1 eV.", "Light of 589 nm lies above the direct gap, so the index there is the real part of a complex one, which we haven't tested and which can change fast with the wavelength. The mean index rises by 0.0295 from 656 to 486 nm, for an Abbe number of 72.5, which doesn't count, since the crystal absorbs at or near those wavelengths.", "Sunlight (AM1.5G) offers 36.7 mA/cm² above the band gap of 1.27 eV, of which a film 500 nm thick on a mirror, with no reflection at its front, absorbs 23.5 by direct transitions. With only the radiative loss of a perfect absorber with that gap, a film's efficiency would be 20.9%. That is as uncertain as the absorption near the edge.", "The shift exceeds the gap that it corrects, so the strength of the absorption near the edge is uncertain. Where that absorption is strong, the index is uncertain too, even at long wavelengths. In a magnet one shift for all transitions is crude, and those within an ion's own shell, which colour many such crystals, are missing. Its magnetic order, with its orbitals, has less symmetry than the given structure, and so adds to any difference between polarisations. Domains, or warmth, would average that part out. If p, d or f levels of Pt form a band edge, spin–orbit coupling mixes them, which can brighten a weak or forbidden transition, though not one that parity forbids.", "The order of its spins splits polarisations that the given structure makes alike, so the spread of the onsets is unsure, and the birefringence may owe something to that order."]}, "run_times": {"this_property": ["HSE06 single point with band energies (24 atoms, 32 k-points, bands at 6 k-points, spin-polarised): 88 s on 16 vCPUs (AMD EPYC).", "r²SCAN+U single point with independent-particle optics (24 atoms, 384 k-points, 192-point k-mesh for the optics, 213 bands, k·p interpolation between the k-points, spin-polarised): 3.0 min on 16 vCPUs (AMD EPYC).", "r²SCAN+U single point with independent-particle optics (24 atoms, 384 k-points, 1 k-point for the optics, 68 empty bands, spin-polarised): 2.2 min on 16 vCPUs (Intel Xeon).", "Together these used 1.8 vCPU-hours."]}}